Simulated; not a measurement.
{"formula": "Yb6NpO12", "space_group": "R-3", "property": "magnetic ground state among collinear orders", "method": {"name": "r²SCAN", "program": "dft", "known_error": "On compounds of Ce, Yb and the actinides in our tests, it told rightly whether a magnet has a net moment or is an antiferromagnet in 29 of 41, and gave moments to 30 of 43 that have no magnetic order."}, "notes": ["The moments are spins alone, and a site's is that within a sphere whose radius is about 0.4 of its atom's shortest bond.", "A label such as O1 counts that element's sites, in the structure's order.", "The values with spin–orbit coupling rest on a further run, with no atom moved and the spins started along c. All the others leave it out. A small change in an actinide's spin doesn't show that the coupling matters little.", "r²SCAN binds trivalent Yb too weakly, by about 0.6 eV for each Yb atom beyond its usual error, and divalent YbCl₂ by 0.4, in our tests against measurement. It also puts Yb's filled 4f levels too high, which narrows the gap of a compound of divalent Yb or closes it.", "A partly filled 5f shell has several states in r²SCAN, and a calculation can end in one that is up to 0.1 eV per atom above the lowest, with another gap and another ranking of the magnetic orders.", "The moments on neptunium are the spins alone, without the orbital moment, which opposes the spin and is usually as large or larger. The real moments on neptunium, and their order, may be quite different, or they may vanish.", "r²SCAN puts the filled 5f levels of neptunium too high and the empty ones too low, so the real gap may be much wider than r²SCAN's, as it was by 1.5 to 2 eV in our tests of three dioxides.", "With spin–orbit coupling a gap in r²SCAN is usually too narrow, so it needn't be nearer the real one than the gap without."], "caution": "Some of these results are doubtful; see the notes after them.", "values": {"magnetic_order": "ferromagnetic", "kind_of_order_is_decided_in_this_method": false, "net_moment_μB_per_formula_unit": 7.0, "magnetisation_T": 0.32, "site_moments_μB": {"Yb": 0.91, "Np": 1.02, "O1": 0.07}, "with_spin_orbit": {"sizes_of_spin_moments_μB": {"Yb": 0.84, "Np": 0.93}, "net_spin_moment_μB_per_formula_unit": 4.57}, "without_it_on_the_same_k_points": {"sizes_of_spin_moments_μB": {"Yb": 0.91, "Np": 1.02}, "net_spin_moment_μB_per_formula_unit": 7.0}, "list_of_orders": [{"order": "parallel spins", "energy_meV_per_magnetic_atom": 0}, {"order": "spins opposed in none of the Np–Np pairs at 6.42 Å, 1/3 of the Yb–Yb pairs at 3.49 Å and 1/6 of the Np–Yb pairs at 3.62 Å", "energy_meV_per_magnetic_atom": 0.8}, {"order": "spins opposed in none of the Np–Np pairs at 6.42 Å, 1/3 of the Yb–Yb pairs at 3.49 Å and half of the Np–Yb pairs at 3.62 Å", "energy_meV_per_magnetic_atom": 1.5}, {"order": "Np opposed to Yb (spins opposed in none of the Np–Np pairs at 6.42 Å, none of the Yb–Yb pairs at 3.49 Å and all of the Np–Yb pairs at 3.62 Å)", "energy_meV_per_magnetic_atom": 1.7}, {"order": "spins opposed in all of the Np–Np pairs at 6.42 Å, all of the Yb–Yb pairs at 3.49 Å and all of the Np–Yb pairs at 3.62 Å", "energy_meV_per_magnetic_atom": 2.3}]}, "structure": {"cell": {"a": 9.759, "c": 9.226}, "sites": [["Yb", "18f", 0.0387, 0.2518, 0.6429], ["Np", "3a", 0, 0, 0], ["O", "18f", 0.03, 0.2205, 0.3978], ["O", "18f", 0.0372, 0.1976, 0.886]], "relaxed_in": "r²SCAN", "starting_structure": "a guess, made by putting other elements into another crystal's structure, and relaxing or resizing it with learned potentials"}, "ground_state": {"method": "r²SCAN", "program": "dft", "energy_above_hull_meV_per_atom": 0}, "notes_on_the_results": {"notes": ["By their coarse meshes of k-points, the list's energies can be several meV off.", "The magnetic order is undecided, since the lowest states are too close to rank with confidence. The values are for one of them.", "This is the lowest state found from 17 collinear starts. The list's distances and energies, per Yb or Np atom, are from rougher runs with fewer k-points, on the structure relaxed from parallel spins. In the rougher runs, an opposed order at +1.5 meV per Yb or Np atom has a gap in r²SCAN that is 0.21 eV wider than parallel spins'. The list leaves out further states, from +1.6 up."]}}